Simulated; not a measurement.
{"formula": "Ti3CoIr2GaAl2", "space_group": "Amm2", "property": "Mössbauer parameters", "of": {"nucleus": "193Ir"}, "method": {"name": "r²SCAN", "program": "dft", "known_error": "These runs use the DFT code's usual PAW data, as the ground state did."}, "notes": ["The hyperfine field rests on the calculated magnetic order, leaves out its orbital and dipolar parts, which can be as large, and isn't given as a value. It has hardly been tested at this nucleus, and may be several times off.", "Spin–orbit coupling is left out, which can move the gradients at and beside Ir. In our tests it moved some heavy elements' by next to nothing, and Bi's in Bi₂Se₃ by over half.", "The gradients are those of the magnetic state, whose order, uneven filling of the orbitals or slight distortion can give a site a gradient or an asymmetry that the structure's symmetry forbids.", "The remaining notes are on the crystal's structure and ground state.", "r²SCAN puts the magnetic metals Cr, Fe and Co too low in energy beside many of their compounds, so one that has been made can seem unstable, most of all where that element is among its competing phases.", "r²SCAN can give a metal moments that are too large, or that the real one lacks, and can choose the wrong order."], "caution": "The crystal's structure or ground state is in some doubt; see the notes after the results.", "structure": {"cell": {"a": 2.986, "b": 12.299, "c": 7.141}, "sites": [["Ti", "2a", 0, 0, 0], ["Ti", "4d", 0, 0.1895, 0.4206], ["Co", "2a", 0, 0, 0.6109], ["Ir", "4e", 0.5, 0.169, 0.1094], ["Ga", "2b", 0.5, 0, 0.3407], ["Al", "4e", 0.5, 0.1336, 0.7482]], "relaxed_in": "r²SCAN", "starting_structure": "a calculated one from the Open Quantum Materials Database"}, "values": {"sites": {"Ir": {"isomer_shift_mm_per_s": 1.41, "quadrupole_splitting_mm_per_s": 3.36, "Vzz_1e21_V_per_m2": 21.7, "asymmetry": 0.19, "Vzz_axis": "along a", "contact_hyperfine_field_T": null}}}, "ground_state": {"method": "r²SCAN", "program": "dft", "energy_above_hull_meV_per_atom": 58, "magnetic_order": "antiferromagnetic", "kind_of_order_is_decided_in_this_method": false}, "notes_on_the_results": {"notes": ["The parameters are for atoms at rest. Velocities are for the γ ray of 73 keV. The splitting has the sign of eQVzz, for the ground level's tabulated quadrupole moment Q of +751 mb (Stone, IAEA, INDC(NDS)-0833, 2021).", "At Ir the calculation gives a contact hyperfine field of size 0.3 to 1.3 T.", "By Löwdin's projections in the DFT code, Ir's d orbitals hold 7.99 electrons, and dxy + dx²−y² − (dxz + dyz)/2 − dz² is +0.10, with z along the axis of Vzz. These counts move charge from anions to cations, so they compare only between sites with like neighbours, and to about 0.03 electron. A positive imbalance makes Vzz more positive, but uneven p orbitals, which aren't counted, often outweigh it.", "The isomer shift is against Ir metal, from the density at the nucleus by a straight line that is fitted to the measured shifts of 7 sites. So few sites make the known error itself unsure, and five of them are complex ions, which we calculated in salts of our own choice.", "The remaining notes are on the crystal's structure and ground state.", "The magnetic order is undecided, since the lowest states are too close to rank with confidence."]}, "run_times": {"this_property": ["r²SCAN single point with electric field gradients (18 atoms, 728 k-points, spin-polarised): 4.5 min on 16 vCPUs (Intel Xeon).", "r²SCAN single point with electric field gradients on a coarser k-mesh as a check (18 atoms, 330 k-points, spin-polarised): 2.1 min on 16 vCPUs (Intel Xeon).", "r²SCAN single point (18 atoms, 336 k-points, spin-polarised): 2.0 min on 16 vCPUs (AMD EPYC).", "Together these used 2.3 vCPU-hours."]}}